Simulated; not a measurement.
{"formula": "LuAlO3", "space_group": "Pnma", "property": "infrared spectrum", "method": {"name": "r²SCAN, from the harmonic vibrations at Γ and the Born charges", "program": "our DFT code", "known_error": "In our tests of r²SCAN on 200 measured infrared and Raman lines of 41 crystals, half of the frequencies were within 1.6% and nine in ten within 7%, soft ones worst, but no intensity was compared with a measurement."}, "notes": ["By symmetry, the optical modes are 7Ag + 5B1g + 7B2g + 5B3g, seen in Raman spectra alone; 9B1u + 7B2u + 9B3u, seen in infrared spectra alone; and 8Au, seen in neither.", "The lines are at their harmonic, transverse frequencies. Stability away from Γ wasn't calculated. Only some are described one by one, mostly the strongest. Intensities are areas, averaged over directions and for a mole of the formula as it's written. A relative one has the largest as 100, and is null where symmetry forbids the line. Brackets give the direction of the field that is absorbed. Only the main shares of the kinetic energy are given. A line with no motion named may still stretch bonds.", "The remaining notes are on the crystal's structure and ground state.", "The gap in r²SCAN is typically 20 to 30% too narrow, by our tests."], "caution": "Some of these results are doubtful; see the notes after them.", "values": {"infrared_active_lines": 25, "strongest_line_cm-1": 449, "its_intensity_km_per_mol": 557, "total_intensity_km_per_mol": 4020, "highest_polar_longitudinal_frequency_cm-1": 758, "lines": [{"frequency_cm-1": 97, "symmetry": "Au", "relative_intensity": null, "raman_active": false, "kinetic_energy": "Lu 94%"}, {"frequency_cm-1": 202, "symmetry": "B2u (∥ b)", "relative_intensity": 55, "raman_active": false, "kinetic_energy": "O 59%, Lu 26%, Al 15%"}, {"frequency_cm-1": 214, "symmetry": "B1u (∥ c)", "relative_intensity": 62, "raman_active": false, "kinetic_energy": "O 54%, Lu 28%, Al 19%"}, {"frequency_cm-1": 242, "symmetry": "B3u (∥ a)", "relative_intensity": 49, "raman_active": false, "kinetic_energy": "O 46%, Lu 30%, Al 23%"}, {"frequency_cm-1": 437, "symmetry": "B1u (∥ c)", "relative_intensity": 66, "raman_active": false, "kinetic_energy": "O 51%, Al 49%", "motion": "stretches Al–O"}, {"frequency_cm-1": 443, "symmetry": "B3u (∥ a)", "relative_intensity": 91, "raman_active": false, "kinetic_energy": "O 52%, Al 45%", "motion": "stretches Al–O"}, {"frequency_cm-1": 449, "symmetry": "B2u (∥ b)", "relative_intensity": 100, "raman_active": false, "kinetic_energy": "Al 51%, O 49%", "motion": "stretches Al–O"}, {"frequency_cm-1": 450, "symmetry": "B3u (∥ a)", "relative_intensity": 70, "raman_active": false, "kinetic_energy": "O 52%, Al 47%"}, {"frequency_cm-1": 498, "symmetry": "B1u (∥ c)", "relative_intensity": 70, "raman_active": false, "kinetic_energy": "O 59%, Al 41%", "motion": "stretches Al–O"}, {"frequency_cm-1": 728, "symmetry": "B3g", "relative_intensity": null, "raman_active": true, "kinetic_energy": "O 100%", "motion": "stretches Al–O"}], "all_absorbing_lines_cm-1": [122, 133, 202, 214, 242, 268, 348, 381, 388, 397, 432, 437, 443, 449, 450, 487, 498, 511, 555, 588, 602, 631, 649, 661, 683], "their_relative_intensities": [1, 0, 55, 62, 49, 0, 14, 10, 5, 20, 13, 66, 91, 100, 70, 40, 70, 7, 9, 5, 2, 7, 20, 7, 0]}, "structure": {"cell": {"a": 5.33, "b": 7.307, "c": 5.094}, "sites": [["Lu", "4c", 0.0632, 0.25, 0.484], ["Al", "4a", 0, 0, 0], ["O", "4c", 0.471, 0.25, 0.5971], ["O", "8d", 0.2008, 0.5503, 0.6992]], "relaxed_in": "r²SCAN", "starting_structure": "a calculated one from the Materials Project"}, "ground_state": {"method": "r²SCAN", "program": "our DFT code", "energy_above_hull_meV_per_atom": 8, "magnetic_order": "none"}, "notes_on_the_results": {"notes": ["The second strongest line, at 443 cm⁻¹, is 91% as strong as the strongest, so a small error could make them change places.", "The Born charges, as means over directions and each element's atoms, are 3.76 for Lu, 3.00 for Al and −2.25 for O.", "The remaining notes are on the crystal's structure and ground state.", "Only estimates put some other structures of this formula higher, so one may still be lower. They rest partly on a stored DFT result in VASP's r²SCAN+rVV10, shifted by a fit to the scale of our DFT code's r²SCAN, and partly on structures that a learned potential relaxed, and DFT didn't."]}, "run_times": {"this_property": ["Our DFT code, r²SCAN DFPT Γ-point phonons, permittivity and Born charges with their ground state (20 atoms, 54 k-points, 96-point k-mesh for the field's response in a reduced basis): 3.6 min on 16 vCPUs (AMD EPYC)."]}}